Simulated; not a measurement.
{"formula": "Mg6Zn5In", "space_group": "P2/m", "property": "relaxed structure and formation energy", "method": {"name": "r²SCAN", "program": "dft", "known_error": "On alloys and other crystals with few anions or none in our tests, it missed measured formation enthalpies by 0.05 eV per atom and volumes by 1.5% on average. Its competing phases and elements may have used any of our builds. Put on one zero, their energies agreed within 0.13 meV per atom in nine of ten, but about one magnetic run in fifty ended in another state."}, "notes": ["DFT took every step of the relaxation. No distortion of lower symmetry was looked for, except any that an order of spins or orbitals brings, so the crystal may be unstable against one.", "The hull is built from a list of measured and predicted phases of these elements, in the same method. Most of those were relaxed by a learned potential and then loosely by DFT, which in a few left the potential's cell as it was.", "The states at the Fermi level are averaged over about 0.1 eV.", "A label such as Mg1 counts that element's sites, in the structure's order.", "The formation energy is relative to hcp Mg, hcp Zn and tetragonal In.", "Our list of phases has no other structure of this formula, so none was compared."], "caution": "Some of these results are doubtful; see the notes after them.", "values": {"formation_energy_eV_per_atom": -0.061, "energy_above_hull_meV_per_atom": 79, "cohesive_energy_eV_per_atom": 1.73, "band_gap_eV": 0.0, "states_at_fermi_level_per_eV_per_atom": 0.32, "unenhanced_sommerfeld_coefficient_mJ_per_K2_per_mol_of_atoms": 0.75, "density_g_per_cm3": 4.44, "volume_Å3_per_atom": 18.32, "magnetic_order": "none", "dimensions_of_bonding": 3, "is_polar": false, "nearest_neighbours_Å": {"Mg–Zn": 2.8, "Mg–In": 2.96}, "neighbours": {"Mg1": "6 Zn (4 at 2.81 and 2 at 2.96 Å), 2 In at 2.96 Å and 5 Mg (2 at 3.24, 1 at 3.28 and 2 at 3.30 Å)", "Mg2": "7 Zn at 2.80 to 2.92 Å, 1 In at 2.97 Å and 4 Mg at 3.13 to 3.30 Å", "Zn1": "8 Mg (4 at 2.81 and 4 at 2.89 Å) and 4 Zn (2 at 3.19 and 2 at 3.25 Å)", "Zn2": "8 Mg at 2.80 to 2.85 Å and 4 Zn at 3.19 to 3.25 Å", "Zn3": "8 Mg (2 at 2.87, 4 at 2.92 and 2 at 2.96 Å), 2 In at 3.19 and 3.25 Å and 2 Zn at 3.21 and 3.24 Å", "In": "8 Mg (4 at 2.96 and 4 at 2.97 Å) and 4 Zn (2 at 3.19 and 2 at 3.25 Å)"}, "lowest_mixture_of_other_formulas": [{"formula": "MgZn2", "space_group": "P6_3/mmc", "share_of_atoms": 0.625, "formation_energy_eV_per_atom": -0.165, "structure_is_from": "the Materials Project"}, {"formula": "Mg3In", "space_group": "Pm-3m", "share_of_atoms": 0.333, "formation_energy_eV_per_atom": -0.111, "structure_is_from": "the Materials Project"}, {"formula": "Mg", "share_of_atoms": 0.042}], "energy_above_that_mixture_meV_per_atom": 79}, "structure": {"cell": {"a": 4.557, "b": 7.053, "c": 7.178, "beta": 107.65}, "sites": [["Mg", "2i", 0, 0.2328, 0], ["Mg", "4o", 0.327, 0.2414, 0.6579], ["Zn", "1d", 0.5, 0, 0], ["Zn", "2m", 0.1693, 0, 0.3325], ["Zn", "2n", 0.1683, 0.5, 0.3334], ["In", "1e", 0.5, 0.5, 0]], "relaxed_in": "r²SCAN", "before_relaxation": {"source": "a calculated one from the Alexandria database", "space_group": "P2/m", "cell": {"a": 4.579, "b": 7.264, "c": 7.195, "beta": 107.71}, "sites": [["Mg", "2i", 0, 0.2331, 0], ["Mg", "4o", 0.327, 0.2407, 0.658], ["Zn", "1d", 0.5, 0, 0], ["Zn", "2m", 0.1687, 0, 0.3325], ["Zn", "2n", 0.1688, 0.5, 0.3351], ["In", "1e", 0.5, 0.5, 0]]}}, "notes_on_the_results": {"notes": ["Started from a learned potential's guess instead, DFT relaxes the crystal into another form, which isn't clearly lower.", "No lower state came from starting with parallel spins."]}, "run_times": {"relaxation_and_ground_state": ["The learned potential PET-MAD, first guess at the structure, which DFT may not use (12 atoms): 14 s on 4 vCPUs (AMD EPYC).", "r²SCAN single point, 4 runs (12 atoms): from 11 s (144 k-points, light settings) to 18 s (48 k-points, spin-polarised) on 4 vCPUs (AMD EPYC), summing to 58 s.", "r²SCAN single point, 5 runs (12 atoms): from 9 s (160 k-points, spin-polarised, light settings) to 12 s (440 k-points) on 16 vCPUs (AMD EPYC), summing to 50 s.", "r²SCAN relaxation, 6 runs (12 atoms): from 7 s (60 k-points, 4 steps) to 42 s (440 k-points, 12 steps) on 16 vCPUs (AMD EPYC), summing to 2.7 min.", "r²SCAN single point with band energies (12 atoms, 192 k-points, bands at 320 k-points): 13 s on 16 vCPUs (AMD EPYC).", "Together these used 65 vCPU-minutes."]}}